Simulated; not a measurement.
{"formula": "Ca2Pt3Ge5", "space_group": "Ibam", "property": "plasma frequency and Fermi velocity", "method": {"name": "r²SCAN", "program": "The DFT code and BoltzTraP2 26.3.1", "known_error": "In our tests on 28 metals, its plasma frequencies missed the measured ones by 13% in the median and were mostly too high, most of all in the magnets Fe and FeSn, at 1.7 and 2.6 times the measured."}, "notes": ["BoltzTraP2 interpolated the bands from 1718 irreducible k-points. The sums over the Fermi surface are at 300 K, without spin–orbit coupling. The plasma frequency is Drude's, unscreened. All electrons are taken to have one mean free path λ, which isn't calculated. Correlations that make electrons heavier are left out."], "structure": {"cell": {"a": 10.345, "b": 11.84, "c": 6.177}, "sites": [["Ca", "8j", 0.2305, 0.3675, 0], ["Pt", "4a", 0, 0, 0.25], ["Pt", "8j", 0.1121, 0.6383, 0], ["Ge", "4b", 0.5, 0, 0.25], ["Ge", "8g", 0, 0.2275, 0.25], ["Ge", "8j", 0.1561, 0.1034, 0]], "relaxed_in": "r²SCAN", "starting_structure": "a calculated one from the Open Quantum Materials Database"}, "values": {"plasma_frequency_eV": 3.34, "rms_fermi_velocity_1e5_m_per_s": 5.16, "resistivity_times_mean_free_path_1e-16_ohm_m2": 24.3, "lowest_plasma_frequency_eV": 3.24, "highest_plasma_frequency_eV": 3.44, "resistivity_times_mean_free_path_along_best_axis_1e-16_ohm_m2": 23.9, "resistivity_times_mean_free_path_along_worst_axis_1e-16_ohm_m2": 24.5}, "ground_state": {"method": "r²SCAN", "program": "dft", "energy_above_hull_meV_per_atom": 3, "magnetic_order": "none"}, "notes_on_the_results": {"notes": ["The plasma frequency is 3.44 eV along c, 3.33 along b and 3.24 along a, with a root mean square of 3.34. On their own k-mesh, these sums have 0.30 states per eV and atom at the Fermi level.", "The resistivity times λ is 23.9 × 10⁻¹⁶ Ω m² along b, 24.4 along c and 24.5 along a, with a harmonic mean of 24.3."]}, "run_times": {"this_property": ["r²SCAN single point with band energies, 10 runs (20 atoms, 144 k-points): from 17 s (bands at 51 k-points) to 3.0 min (bands at 859 k-points) on 16 vCPUs, summing to 13 min.", "BoltzTraP2, band interpolation and Boltzmann transport, 5 runs (20 atoms): from 2 s (6 bands, 51 irreducible k-points) to 15 s (7 bands, 1,718 irreducible k-points) on 4 vCPUs (Intel Xeon), summing to 27 s.", "Together these used 3.5 vCPU-hours."]}}